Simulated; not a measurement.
{"formula": "LaY2As2", "space_group": "P4/mbm", "property": "altermagnetism and spin splitting", "method": {"name": "r²SCAN+rVV10", "program": "dft", "known_error": "Its classing of a given order agreed with a second analysis for all 137 antiferromagnets in our tests, so it is as sure as the calculated order and structure."}, "caution": "The crystal's structure or ground state is in some doubt; see the notes after the results.", "structure": {"cell": {"a": 8.029, "c": 3.889}, "sites": [["La", "2a", 0, 0, 0], ["Y", "4h", 0.1526, 0.6526, 0.5], ["As", "4g", 0.3529, 0.8529, 0]], "relaxed_in": "r²SCAN+rVV10", "starting_structure": "a calculated one from the Alexandria database"}, "values": {"is_altermagnet": false, "largest_spin_moment_within_a_sphere_μB": 0.17}, "ground_state": {"method": "r²SCAN+rVV10", "program": "dft", "energy_above_hull_meV_per_atom": 120, "magnetic_order": "antiferromagnetic"}, "notes_on_the_results": {"notes": ["In the calculated order, spins are parallel out to 3.47 Å, and opposed in all of the Y–Y pairs at 3.89 Å and in none at 4.31 Å. The real crystal's pattern can be another.", "It isn't an altermagnet, since a translation takes one spin's atoms to the other's, which makes the two spins' bands the same at every k-point. None of the orders that were searched is one.", "The remaining notes are on the crystal's structure and ground state.", "Only some starts reach its moments, and DFT often gives such a metal moments that the real one lacks, so this one's may not be real."]}}